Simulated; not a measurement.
{"material": "amorphous SiO₂/largely crystalline HfO₂ with an oxide layer of Tm", "family": "dipole layers between amorphous silica and largely crystalline hafnia", "design": {"dopant": "Tm", "codopant": null, "share": 50}, "added_cations_1e14_per_cm2": {"Tm": 7.26}, "method": "Learned potentials made this structure. NEP89 quenched the two films, and PET-MAD relaxed them, and then, with every mass set to 25 u, melted the middle of the stack at 5000 K, held it at 3200 K for 4.5 ps, cooled it to 1400 K in 9 ps and then to 100 K, and relaxed it. r²SCAN in our DFT code at 500 eV (PAW, Γ point, dipole correction) then relaxed it for up to 12 steps, towards 0.12 eV/Å. Atoms tagged 0 stayed where the potentials put them, and those tagged 2 moved as one body. The undoped stacks' and crystalline oxides' values were calculated beforehand in our DFT code, with the same PAW files. A threshold shift is the vacuum step of a blank, which is the same stack with a layer of HfO₂, less this stack's. The learned potential is poor for open 4f shells, so it melted Lu in place of Tm, and only the DFT relaxation tells the two apart. There Tm is trivalent, with its 4f electrons held in the core, so their levels are left out of the gap.", "check_against_measurements": "This method missed its check: for six elements, differences between mean shifts were 0.32 V off, where 0.25 was allowed and predicting no change gives 0.44. That supports a large change's direction, and not its size. The other quantities are unchecked. No measured shift was compared for Tm.", "limits": "There is no silicon channel, gate metal or fixed charge, and the layer was put at the interface by hand. The potentials have no explicit long-range electrostatics. PET-MAD's energies favour large dipoles more than r²SCAN's do, so it probably exaggerates differences between layers. The slab's free faces can set its gap. The melt's height is fixed by an assumed volume for each oxide, which the added thickness mostly repeats.", "note": "This is one small glass. Its step scatters from glass to glass by 0.6 to 1.2 V, depending on the layer, so only the mean of many is a prediction. A state's shares are as our DFT code divides it among the atoms, and another division would give other shares.", "caution": "Some of these results are doubtful; see the notes after them.", "zero_of_the_shifts": "The blank only adds HfO₂ to HfO₂, which should shift nothing, yet its vacuum step lies 0.26 ± 0.05 V from that of the stack with no layer, for an unknown cause. So the zero of these shifts is unsure by about that much, and those from the blank were mostly more negative than the measured ones.", "threshold_shift_of_all_cells_V": {"mean": -0.266, "standard_error": 0.083, "cells": 126, "mean_from_the_stack_with_no_layer": -0.01}, "r2SCAN": {"vacuum_step_hafnia_less_silica_eV": -0.056, "slab_gap_eV": 4.079, "highest_filled_state_shares": {"O": 0.94, "Si": 0.0, "Hf": 0.02, "Tm": 0.03}, "lowest_empty_state_shares": {"O": 0.53, "Si": 0.04, "Hf": 0.39, "Tm": 0.03}, "threshold_shift_V": -1.372, "largest_force_left_eV_per_angstrom": 0.407, "dopants": {"Tm": {"effective_coordination_number": 5.18, "oxygen_bond_angstrom": 2.178, "share_of_its_oxygens_on_Si": 0.75, "share_of_its_oxygens_on_Hf": 0.38}}, "Si_O_Si_bridges": 37, "oxygens_on_one_Si": 22, "O_O_bonds": 0}, "structure_from_the_learned_potentials": {"cell_angstrom": [10.5, 10.5, 29.0], "elements": "O Si Si Si O O O Si O O O Si Si O Si O Si Si Si O Si O O Si O O O Si Si O O O O O Si O O Si O O Si O O O O Si O O Si O O O O Si O Si O O O Si Si O O Si O O O O O O O O O O O O O O O Hf O O O Hf O O O Hf O O Hf O Hf O O O O Hf O O O Hf O O Hf O O Hf Hf Hf O O O Hf O Hf O O O O O Hf Hf Hf Hf O O O Hf Hf O O Hf O O O Hf Hf Hf O Hf O O O O Tm Tm O O O Tm Tm O O O O O Tm O O O Tm Tm Tm", "tags": "00111100000110111001000110100110001110100111110011010100111110001101111012212111111212121221211121122221122121122121221212122111122212221121222111111111111111111111", "positions_angstrom": [[3.377, 3.662, 5.788], [4.443, 4.417, 6.772], [7.252, 6.728, 8.856], [9.064, 4.182, 14.892], [3.177, 7.55, 10.846], [3.364, 9.529, 13.317], [4.053, 10.207, 8.237], [3.452, 9.07, 7.234], [10.32, 10.194, 5.602], [0.429, 7.787, 6.885], [9.6, 4.135, 7.1], [4.634, 9.629, 12.311], [4.892, 0.197, 9.544], [0.727, 4.237, 5.144], [4.001, 3.855, 12.702], [1.127, 8.315, 12.379], [3.537, 2.784, 16.802], [1.226, 7.245, 8.233], [0.24, 4.218, 8.218], [9.453, 7.783, 15.34], [5.361, 7.169, 6.716], [0.87, 9.965, 8.057], [9.397, 2.346, 5.111], [1.618, 7.37, 11.11], [0.778, 1.098, 9.941], [4.699, 8.564, 6.33], [5.234, 3.181, 13.476], [9.644, 3.925, 5.513], [10.428, 0.563, 8.732], [2.491, 3.32, 18.013], [9.048, 10.449, 9.35], [4.219, 6.012, 6.649], [7.773, 5.666, 7.744], [6.551, 6.678, 5.724], [0.997, 2.564, 10.492], [6.436, 10.14, 9.539], [10.463, 3.644, 9.703], [0.819, 9.331, 6.556], [7.586, 3.65, 14.553], [2.749, 7.837, 8.072], [1.814, 3.294, 5.991], [8.131, 8.002, 9.287], [0.394, 2.654, 11.961], [10.217, 3.006, 14.806], [4.499, 4.089, 11.044], [1.802, 9.069, 13.683], [6.019, 4.172, 6.379], [0.948, 5.666, 8.33], [7.89, 9.493, 9.939], [7.468, 9.054, 14.127], [9.992, 1.498, 7.478], [1.365, 5.83, 11.501], [1.41, 1.772, 5.581], [4.021, 3.198, 9.718], [2.364, 9.515, 6.106], [7.235, 5.285, 6.234], [5.448, 8.263, 12.243], [4.905, 1.842, 9.582], [0.782, 7.752, 9.728], [7.419, 10.106, 12.917], [7.545, 5.346, 11.412], [4.112, 3.984, 8.297], [5.928, 7.349, 8.244], [10.37, 1.303, 5.897], [6.656, 5.858, 10.118], [4.688, 3.868, 16.482], [1.483, 3.366, 7.589], [7.966, 9.307, 11.564], [4.13, 10.239, 10.885], [8.859, 6.28, 11.43], [2.486, 2.944, 10.083], [8.346, 4.826, 5.118], [8.802, 1.735, 20.191], [3.494, 5.417, 22.072], [10.493, 0.166, 22.068], [10.33, 4.37, 18.787], [6.993, 7.944, 21.881], [1.876, 4.023, 20.224], [10.333, 6.967, 17.91], [2.041, 8.912, 19.398], [1.748, 8.118, 15.022], [0.201, 9.668, 18.736], [2.726, 2.975, 12.822], [10.494, 3.943, 23.457], [2.406, 2.43, 15.686], [8.742, 2.649, 23.829], [7.271, 4.408, 18.624], [1.744, 1.28, 22.351], [4.995, 3.858, 19.438], [5.243, 7.902, 23.837], [3.494, 3.942, 23.454], [5.532, 6.652, 19.969], [5.245, 1.279, 22.351], [9.569, 5.287, 13.823], [2.109, 8.282, 17.555], [1.547, 5.366, 16.708], [3.492, 2.69, 21.868], [7.353, 8.304, 16.081], [5.227, 1.428, 20.192], [1.747, 5.089, 23.888], [3.494, 0.164, 22.065], [8.744, 6.535, 22.368], [1.743, 2.649, 23.822], [7.239, 6.576, 15.052], [1.639, 5.545, 18.832], [8.744, 10.346, 23.885], [10.494, 5.419, 22.076], [7.122, 7.783, 19.828], [10.493, 9.199, 23.464], [8.934, 0.323, 18.483], [5.871, 0.215, 12.736], [5.244, 2.648, 23.823], [10.486, 2.694, 21.87], [8.843, 5.662, 18.2], [5.244, 5.088, 23.887], [0.152, 8.49, 16.708], [10.485, 7.946, 21.882], [8.741, 7.903, 23.843], [5.07, 6.401, 16.348], [6.992, 2.692, 21.869], [8.632, 6.548, 20.144], [8.743, 1.282, 22.354], [6.804, 2.743, 19.672], [5.246, 6.531, 22.365], [6.995, 3.941, 23.456], [7.242, 9.681, 19.268], [4.132, 1.55, 17.72], [7.281, 7.031, 17.856], [5.417, 0.034, 18.338], [3.494, 9.197, 23.46], [6.996, 5.417, 22.073], [1.745, 10.344, 23.882], [0.24, 2.668, 19.829], [5.243, 10.344, 23.883], [1.741, 7.903, 23.835], [8.746, 5.09, 23.889], [5.378, 5.527, 18.2], [3.438, 2.623, 19.752], [6.994, 9.197, 23.463], [1.77, 1.352, 20.17], [1.744, 6.532, 22.365], [6.995, 0.164, 22.068], [3.491, 7.942, 21.88], [1.707, 7.063, 20.134], [5.846, 9.427, 16.775], [7.087, 2.509, 12.835], [4.749, 6.478, 11.526], [6.64, 5.733, 12.673], [10.247, 1.828, 18.007], [9.173, 4.653, 16.432], [1.286, 1.898, 13.852], [5.784, 5.033, 14.776], [7.09, 1.464, 18.182], [8.82, 9.619, 16.895], [3.897, 9.578, 19.198], [4.016, 5.396, 13.291], [3.483, 6.0, 18.33], [3.002, 6.808, 16.261], [8.02, 3.812, 11.423], [8.304, 0.902, 13.13], [0.98, 10.386, 14.047], [10.259, 4.72, 11.903], [0.618, 3.438, 16.716], [8.524, 7.182, 13.5]]}, "structure_after_r2SCAN": {"cell_angstrom": [10.5, 10.5, 29.0], "elements": "O Si Si Si O O O Si O O O Si Si O Si O Si Si Si O Si O O Si O O O Si Si O O O O O Si O O Si O O Si O O O O Si O O Si O O O O Si O Si O O O Si Si O O Si O O O O O O O O O O O O O O O Hf O O O Hf O O O Hf O O Hf O Hf O O O O Hf O O O Hf O O Hf O O Hf Hf Hf O O O Hf O Hf O O O O O Hf Hf Hf Hf O O O Hf Hf O O Hf O O O Hf Hf Hf O Hf O O O O Tm Tm O O O Tm Tm O O O O O Tm O O O Tm Tm Tm", "tags": "00111100000110111001000110100110001110100111110011010100111110001101111012212111111212121221211121122221122121122121221212122111122212221121222111111111111111111111", "positions_angstrom": [[3.377, 3.662, 5.788], [4.443, 4.417, 6.772], [7.286, 6.768, 8.817], [9.55, 4.292, 14.914], [3.308, 7.703, 10.786], [3.267, 10.147, 13.232], [4.053, 10.207, 8.237], [3.452, 9.07, 7.234], [10.32, 10.194, 5.602], [0.429, 7.787, 6.885], [9.6, 4.135, 7.1], [4.666, 9.844, 12.416], [4.962, 0.228, 9.482], [0.727, 4.237, 5.144], [4.343, 3.836, 12.693], [1.262, 8.526, 12.373], [4.04, 2.902, 16.683], [1.226, 7.245, 8.233], [0.24, 4.218, 8.218], [9.928, 8.014, 15.299], [5.361, 7.169, 6.716], [0.87, 9.965, 8.057], [9.397, 2.346, 5.111], [1.76, 7.526, 11.102], [0.809, 1.094, 9.931], [4.699, 8.564, 6.33], [5.72, 3.325, 13.333], [9.644, 3.925, 5.513], [10.428, 0.563, 8.732], [3.055, 3.453, 17.926], [9.068, 10.49, 9.387], [4.219, 6.012, 6.649], [7.773, 5.666, 7.744], [6.551, 6.678, 5.724], [1.117, 2.536, 10.491], [6.483, 10.16, 9.322], [10.555, 3.631, 9.724], [0.819, 9.331, 6.556], [8.062, 3.75, 14.593], [2.749, 7.837, 8.072], [1.814, 3.294, 5.991], [8.208, 8.055, 9.095], [0.682, 2.687, 12.011], [10.692, 3.104, 14.795], [4.64, 4.141, 11.001], [1.964, 9.205, 13.721], [6.019, 4.172, 6.379], [0.948, 5.666, 8.33], [7.884, 9.495, 9.812], [7.76, 9.091, 14.024], [9.992, 1.498, 7.478], [1.565, 6.0, 11.575], [1.41, 1.772, 5.581], [4.123, 3.22, 9.725], [2.364, 9.515, 6.106], [7.235, 5.285, 6.234], [5.156, 8.363, 12.664], [4.997, 1.866, 9.518], [0.839, 7.783, 9.74], [7.526, 10.08, 12.79], [7.747, 5.551, 11.442], [4.112, 3.984, 8.297], [5.928, 7.349, 8.244], [10.37, 1.303, 5.897], [6.798, 6.001, 10.167], [5.086, 4.005, 16.196], [1.483, 3.366, 7.589], [7.782, 9.19, 11.411], [4.337, 10.275, 10.883], [9.112, 6.41, 11.413], [2.593, 2.91, 10.071], [8.346, 4.826, 5.118], [9.419, 2.001, 20.14], [4.137, 5.735, 22.024], [11.136, 0.484, 22.021], [10.917, 4.649, 18.784], [7.636, 8.262, 21.834], [2.519, 4.299, 20.136], [10.874, 7.281, 17.805], [2.602, 9.209, 19.241], [2.276, 8.11, 14.862], [0.781, 9.974, 18.577], [3.19, 2.799, 12.805], [11.137, 4.261, 23.409], [2.85, 2.462, 15.642], [9.385, 2.967, 23.781], [7.878, 4.705, 18.632], [2.386, 1.598, 22.303], [5.604, 4.119, 19.329], [5.886, 8.22, 23.789], [4.137, 4.26, 23.406], [6.148, 6.985, 19.964], [5.888, 1.597, 22.303], [9.987, 5.368, 13.787], [2.668, 8.535, 17.415], [2.098, 5.587, 16.725], [4.135, 3.008, 21.82], [7.86, 8.452, 16.041], [5.852, 1.716, 20.129], [2.39, 5.407, 23.84], [4.136, 0.482, 22.018], [9.386, 6.853, 22.321], [2.386, 2.967, 23.774], [7.821, 6.659, 15.048], [2.212, 5.844, 18.815], [9.387, 10.664, 23.837], [11.137, 5.737, 22.028], [7.769, 8.086, 19.798], [11.135, 9.517, 23.416], [9.494, 0.597, 18.373], [6.01, 0.275, 12.803], [5.886, 2.966, 23.775], [11.129, 3.012, 21.822], [9.462, 5.939, 18.155], [5.887, 5.406, 23.839], [0.689, 8.822, 16.572], [11.127, 8.264, 21.834], [9.384, 8.221, 23.796], [5.679, 6.59, 16.35], [7.635, 3.01, 21.821], [9.274, 6.859, 20.095], [9.386, 1.6, 22.306], [7.432, 3.011, 19.612], [5.889, 6.849, 22.317], [7.638, 4.259, 23.409], [7.862, 9.978, 19.246], [4.768, 1.753, 17.598], [7.855, 7.291, 17.846], [6.017, 0.291, 18.288], [4.136, 9.515, 23.412], [7.638, 5.735, 22.026], [2.388, 10.662, 23.834], [0.85, 2.925, 19.775], [5.885, 10.662, 23.835], [2.384, 8.221, 23.788], [9.388, 5.408, 23.841], [5.991, 5.86, 18.259], [4.049, 2.894, 19.679], [7.637, 9.515, 23.415], [2.392, 1.63, 20.126], [2.387, 6.85, 22.317], [7.637, 0.482, 22.021], [4.134, 8.26, 21.832], [2.313, 7.394, 20.059], [6.417, 9.644, 16.759], [7.569, 2.582, 12.89], [4.817, 6.597, 11.665], [6.836, 5.993, 12.674], [10.817, 2.107, 17.958], [9.733, 4.828, 16.42], [1.718, 1.81, 13.892], [6.261, 5.173, 14.737], [7.697, 1.755, 18.1], [9.318, 9.862, 16.818], [4.455, 9.878, 19.111], [4.236, 5.35, 13.328], [4.066, 6.226, 18.298], [3.574, 6.963, 16.201], [8.232, 4.01, 11.46], [8.557, 0.787, 12.766], [1.052, 10.308, 14.507], [10.5, 4.773, 11.838], [1.184, 3.66, 16.679], [9.062, 7.333, 13.504]]}, "notes_on_the_results": {"known_limit": "Where our DFT code holds a lanthanide's 4f shell in the core, it uses pslibrary's PAW files with an added f projector. That projector was set by agreement with VASP, so a repeat in VASP isn't wholly independent. "}, "run_times": ["melt and quench of 2 cells with the learned potential PET-MAD, 64 runs (164 atoms): 2,026 to 4,630 s each on 4 vCPUs (AMD EPYC, Intel Xeon).", "r²SCAN relaxation in our DFT code, 127 runs (164 atoms): 117 to 1,345 s each on 16 vCPUs (AMD EPYC, Intel Xeon).", "HSE06 single point in our DFT code, 4 runs (164 atoms): 503 to 930 s each on 16 vCPUs (AMD EPYC, Intel Xeon)."]}